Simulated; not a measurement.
{"material": "ZrRh₃ on InP(001)", "family": "metallic compounds on III–V and II–VI semiconductors", "design": {"semiconductor": "InP", "face": "(001)", "contact": "ZrRh3"}, "name": "ZrRh₃ on InP(001)", "semiconductor": "InP", "semiconductor_face": "(001)", "contact": "ZrRh3", "contact_structure": "relaxed from COD 1539035", "contact_space_group": "Pm-3m", "spin": "none, so any magnetic order is left out", "terminating_element": null, "segregated_element": null, "method": "Periodic cells of alternating semiconductor and contact, each with two interfaces and its own orientation of the contact, which takes the strain. The learned potential PET-MAD chose each cell's endings and arrangement. Our DFT code then relaxed all but the semiconductor's middle in r²SCAN (PAW, 480 eV). A barrier joins r²SCAN's Fermi level to the bulk's HSE06 band edges through the electrostatic potential in that middle, with spin–orbit coupling in the valence edge. It and the interface energy are means of the cell's two interfaces. The interface energy is against the bulk semiconductor and the strained contact, whose strain energy is the learned potential's, at the chemical potentials given, which are in the middle of any range that is left free, and against the pure element for any added atoms. That with no reservoir has each cell at the potentials that favour it least, of those that the two crystals allow. A relaxation has settled once its forces are under 0.12 eV/Å and the next step promises under 0.03 eV, or once they are under 0.35 eV/Å and two steps have gained under 0.03 eV.", "check_against_measurements": {"summary": "This method failed its comparison with measurements on such contacts. Against 47 published barriers of cleanly laid contacts on III–V crystals, nearly all pure metals and two on an antimony-covered face, it was 0.30 eV off (root mean square), and 0.19 eV too low on average. The difference between two contacts on one crystal was 0.22 eV off, which is worse than the 0.17 eV of predicting none, though the difference between two semiconductors under one metal did beat that. These compounds, the ordered alloys and interface energies are unchecked. So these values are this method's, and aren't known to be a real contact's.", "properties": {}}, "notes": ["every interface is clean and at 0 K; the search lets the outer 3 to 4 Å of each crystal mix, which for a reactive metal can take up most or all of the contact, as that may be only 11 Å thick", "the search is short and can miss the lowest arrangement, and the barriers have no image lowering or band bending", "the k-mesh is shifted to leave out the zone's centre, so states at a band's very edge aren't sampled; a negative barrier means that the Fermi level lies in the band, and its size is rough", "VASP supplied the band edges' small steps from the k-mesh to the true extrema, and the spin–orbit shift"], "caution": "Some of these results are doubtful; see the notes after them.", "electron_barrier_eV": 0.39, "hole_barrier_eV": 0.95, "hse06_band_gap_eV": 1.34, "interface_energy_J_per_m2": -0.33, "interface_energy_with_no_reservoir_J_per_m2": 0.15, "values_are": "means over the cells", "cells_without_a_result": 0, "barrier_standard_error_eV": 0.11, "barrier_standard_error_is": "from the difference between a cell's two interfaces", "chemical_potentials_against_the_elements_eV": {"In": -0.38, "P": -0.38, "Zr": -1.49, "Rh": -0.5}, "cells": [{"contact_face": "(100)", "contact_strains_percent": [6.2, 6.2], "area_angstrom2": 87.1, "formula": "In40P46Rh54Zr15", "electron_barrier_eV": 0.5, "hole_barrier_eV": 0.84, "interface_energy_J_per_m2": -0.83, "k_mesh": [4, 4, 1], "largest_force_eV_per_angstrom": 0.057, "relaxation_settled": true, "thickest_mixed_layer_angstrom": 1.1, "contact_atoms": 69, "contact_atoms_over_3.6_angstrom_from_the_semiconductors": 30, "structure_from_the_learned_potential": {"lattice_angstrom": [[4.174, 8.349, 0.0], [-8.349, 4.174, 0.0], [-1.24, 3.773, 36.956]], "species": ["Rh", "Zr", "Zr", "Zr", "Zr", "Rh", "Rh", "Rh", "Rh", "Zr", "P", "Rh", "P", "P", "Rh", "Rh", "Rh", "Rh", "P", "P", "Rh", "Rh", "Rh", "Rh", "P", "In", "In", "In", "In", "In", "P", "P", "P", "P", "P", "In", "In", "In", "In", "In", "P", "P", "P", "P", "P", "In", "In", "In", "In", "In", "P", "P", "P", "P", "P", "In", "In", "In", "In", "In", "P", "P", "P", "P", "P", "In", "In", "In", "In", "In", "P", "P", "P", "P", "P", "In", "In", "In", "In", "In", "P", "P", "P", "P", "P", "In", "In", "In", "In", "In", "P", "P", "P", "P", "P", "In", "In", "In", "In", "In", "P", "Rh", "Rh", "Rh", "Rh", "Rh", "Rh", "Rh", "Rh", "P", "P", "Rh", "Rh", "P", "P", "Rh", "Zr", "Zr", "Zr", "Zr", "Zr", "Rh", "Rh", "Rh", "Rh", "Rh", "Rh", "Rh", "Rh", "Rh", "Rh", "Rh", "Rh", "Rh", "Rh", "Zr", "Zr", "Zr", "Zr", "Zr", "Rh", "Rh", "Rh", "Rh", "Rh", "Rh", "Rh", "Rh", "Rh", "Rh", "Rh", "Rh", "Rh", "Rh", "Rh"], "cartesian_positions_angstrom": [[-6.303, 6.221, -15.506], [2.464, 4.939, -14.812], [-0.846, 2.51, -14.903], [-0.001, 8.339, -14.842], [-3.389, 5.776, -14.876], [-0.423, 5.392, -14.839], [-3.773, 2.94, -14.84], [-2.98, 8.795, -14.805], [2.922, 7.901, -14.81], [-6.716, 3.359, -14.838], [-6.282, 6.306, -13.36], [-2.068, 4.174, -12.816], [-3.651, 8.192, -12.771], [0.156, 4.777, -12.746], [-1.306, 10.024, -12.805], [-1.646, 7.051, -12.811], [1.275, 6.744, -12.762], [-2.594, 1.332, -12.789], [3.584, 8.524, -12.765], [-4.319, 3.587, -12.738], [-4.178, 10.497, -12.61], [-5.994, 8.243, -12.129], [-4.349, 5.864, -12.263], [0.09, 2.312, -12.26], [-0.04, 8.366, -11.831], [-2.484, 10.392, -10.435], [2.525, 6.386, -10.391], [-2.4, 6.196, -10.363], [-1.794, 2.149, -10.326], [-6.357, 6.159, -10.3], [-6.283, 4.082, -8.852], [2.126, 4.21, -8.933], [-2.145, 8.327, -8.893], [2.14, 8.388, -8.845], [-2.091, 4.182, -8.819], [-0.023, 8.342, -7.463], [-4.185, 4.136, -7.366], [-4.183, 8.328, -7.376], [0.003, 0.012, -7.322], [0.043, 4.226, -7.411], [-4.178, 2.048, -5.914], [-4.184, 6.239, -5.904], [-4.173, 10.42, -5.892], [0.012, 2.13, -5.91], [0.004, 6.291, -5.915], [2.087, 6.262, -4.428], [-2.087, 2.087, -4.428], [-2.087, 6.262, -4.428], [-2.087, 10.436, -4.428], [-6.262, 6.262, -4.428], [2.087, 8.349, -2.952], [-2.087, 4.174, -2.952], [-2.087, 8.349, -2.952], [-6.262, 4.174, -2.952], [2.087, 4.174, -2.952], [-4.174, 8.349, -1.476], [0.0, 0.0, -1.476], [0.0, 4.174, -1.476], [0.0, 8.349, -1.476], [-4.174, 4.174, -1.476], [-4.174, 10.436, 0.0], [0.0, 2.087, 0.0], [0.0, 6.262, 0.0], [-4.174, 2.087, 0.0], [-4.174, 6.262, 0.0], [-2.087, 6.262, 1.476], [-2.087, 10.436, 1.476], [-6.262, 6.262, 1.476], [2.087, 6.262, 1.476], [-2.087, 2.087, 1.476], [-2.087, 8.349, 2.952], [-6.262, 4.174, 2.952], [2.087, 4.174, 2.952], [2.087, 8.349, 2.952], [-2.087, 4.174, 2.952], [0.0, 4.174, 4.428], [0.0, 8.349, 4.428], [-4.174, 4.174, 4.428], [-4.174, 8.349, 4.428], [0.0, 0.0, 4.428], [-0.046, 6.263, 5.917], [-4.174, 2.087, 5.889], [-4.128, 6.259, 5.917], [-4.211, 10.441, 5.9], [0.038, 2.081, 5.901], [-6.212, 6.238, 7.378], [2.037, 6.282, 7.376], [-2.068, 2.094, 7.341], [-2.088, 6.261, 7.49], [-2.108, 10.433, 7.343], [2.088, 4.173, 8.822], [-6.229, 4.146, 8.864], [2.05, 8.376, 8.859], [-2.056, 4.11, 8.895], [-2.12, 8.414, 8.891], [-0.007, 0.006, 10.352], [0.082, 3.814, 10.368], [-4.256, 8.709, 10.37], [-0.031, 8.765, 10.39], [-4.148, 3.774, 10.4], [-2.099, 6.268, 11.849], [0.293, 1.948, 12.307], [-6.394, 3.885, 12.291], [-4.473, 10.581, 12.303], [2.21, 8.644, 12.303], [-4.176, 2.088, 12.548], [-6.266, 8.358, 12.736], [-3.744, 4.992, 12.777], [-0.444, 7.543, 12.763], [-5.75, 6.077, 12.798], [1.567, 6.457, 12.796], [-0.796, 4.625, 12.79], [-3.398, 7.902, 12.801], [-1.89, 2.578, 12.835], [-2.294, 9.943, 12.829], [-0.023, 0.002, 14.514], [-5.461, 3.722, 14.75], [1.242, 8.765, 14.779], [0.466, 2.971, 14.807], [-4.676, 9.597, 14.809], [-2.065, 6.261, 14.828], [-2.501, 3.312, 14.83], [-1.671, 9.189, 14.821], [-5.051, 6.684, 14.84], [0.842, 5.863, 14.836], [-3.795, 4.998, 16.578], [2.068, 4.199, 16.68], [-0.397, 7.49, 16.676], [-2.972, 10.918, 16.537], [-1.22, 1.622, 16.542], [-0.844, 4.577, 16.664], [-3.337, 7.962, 16.614], [2.52, 7.129, 16.603], [-4.206, 2.084, 16.576], [-6.723, 5.389, 16.54], [-2.16, 6.251, 18.419], [-4.544, 9.662, 18.429], [1.29, 8.822, 18.42], [-5.465, 3.762, 18.436], [0.384, 2.833, 18.43], [-2.554, 3.268, 18.382], [-5.005, 6.622, 18.387], [0.84, 5.84, 18.599], [-1.722, 9.272, 18.394], [0.03, 0.038, 18.434], [-3.759, 4.968, 20.287], [2.19, 4.019, 20.202], [-0.525, 7.68, 20.194], [-2.947, 10.901, 20.33], [-1.265, 1.677, 20.353], [-1.001, 4.454, 20.215], [-3.353, 7.938, 20.275], [2.624, 7.227, 20.257], [-4.204, 2.077, 20.295], [-6.675, 5.458, 20.329]]}, "structure_relaxed_in_r2scan": {"lattice_angstrom": [[4.174, 8.349, 0.0], [-8.349, 4.174, 0.0], [-1.252, 3.802, 37.039]], "species": ["Rh", "Zr", "Zr", "Zr", "Zr", "Rh", "Rh", "Rh", "Rh", "Zr", "P", "Rh", "P", "P", "Rh", "Rh", "Rh", "Rh", "P", "P", "Rh", "Rh", "Rh", "Rh", "P", "In", "In", "In", "In", "In", "P", "P", "P", "P", "P", "In", "In", "In", "In", "In", "P", "P", "P", "P", "P", "In", "In", "In", "In", "In", "P", "P", "P", "P", "P", "In", "In", "In", "In", "In", "P", "P", "P", "P", "P", "In", "In", "In", "In", "In", "P", "P", "P", "P", "P", "In", "In", "In", "In", "In", "P", "P", "P", "P", "P", "In", "In", "In", "In", "In", "P", "P", "P", "P", "P", "In", "In", "In", "In", "In", "P", "Rh", "Rh", "Rh", "Rh", "Rh", "Rh", "Rh", "Rh", "P", "P", "Rh", "Rh", "P", "P", "Rh", "Zr", "Zr", "Zr", "Zr", "Zr", "Rh", "Rh", "Rh", "Rh", "Rh", "Rh", "Rh", "Rh", "Rh", "Rh", "Rh", "Rh", "Rh", "Rh", "Zr", "Zr", "Zr", "Zr", "Zr", "Rh", "Rh", "Rh", "Rh", "Rh", "Rh", "Rh", "Rh", "Rh", "Rh", "Rh", "Rh", "Rh", "Rh", "Rh"], "cartesian_positions_angstrom": [[-6.28, 6.2, -15.478], [2.49, 4.976, -14.906], [-0.885, 2.477, -14.974], [0.003, 8.323, -14.918], [-3.325, 5.747, -14.954], [-0.436, 5.392, -14.875], [-3.757, 2.896, -14.85], [-2.939, 8.775, -14.823], [2.934, 7.858, -14.822], [-6.703, 3.276, -14.912], [-6.276, 6.297, -13.358], [-2.037, 3.995, -12.854], [-3.64, 8.15, -12.83], [0.123, 4.758, -12.818], [-1.242, 10.074, -12.824], [-1.635, 7.039, -12.837], [1.308, 6.703, -12.752], [-2.527, 1.224, -12.834], [3.679, 8.471, -12.809], [-4.341, 3.698, -12.808], [-4.183, 10.419, -12.577], [-6.022, 8.28, -12.253], [-4.339, 5.944, -12.275], [0.098, 2.26, -12.292], [-0.043, 8.351, -11.982], [-2.441, 10.439, -10.469], [2.494, 6.333, -10.361], [-2.379, 6.229, -10.354], [-1.864, 2.2, -10.376], [-6.306, 6.205, -10.321], [-6.297, 4.111, -8.87], [2.112, 4.211, -8.87], [-2.149, 8.361, -8.892], [2.132, 8.416, -8.879], [-2.092, 4.205, -8.811], [-0.018, 8.355, -7.46], [-4.205, 4.145, -7.369], [-4.173, 8.34, -7.351], [-0.01, 0.024, -7.342], [0.032, 4.225, -7.37], [-4.178, 2.058, -5.913], [-4.182, 6.24, -5.9], [-4.177, 10.442, -5.89], [0.007, 2.123, -5.9], [0.001, 6.307, -5.911], [2.087, 6.262, -4.428], [-2.087, 2.087, -4.428], [-2.087, 6.262, -4.428], [-2.087, 10.436, -4.428], [-6.262, 6.262, -4.428], [2.087, 8.349, -2.952], [-2.087, 4.174, -2.952], [-2.087, 8.349, -2.952], [-6.262, 4.174, -2.952], [2.087, 4.174, -2.952], [-4.174, 8.349, -1.476], [0.0, 0.0, -1.476], [0.0, 4.174, -1.476], [0.0, 8.349, -1.476], [-4.174, 4.174, -1.476], [-4.174, 10.436, 0.0], [0.0, 2.087, 0.0], [0.0, 6.262, 0.0], [-4.174, 2.087, 0.0], [-4.174, 6.262, 0.0], [-2.087, 6.262, 1.476], [-2.087, 10.436, 1.476], [-6.262, 6.262, 1.476], [2.087, 6.262, 1.476], [-2.087, 2.087, 1.476], [-2.087, 8.349, 2.952], [-6.262, 4.174, 2.952], [2.087, 4.174, 2.952], [2.087, 8.349, 2.952], [-2.087, 4.174, 2.952], [0.0, 4.174, 4.428], [0.0, 8.349, 4.428], [-4.174, 4.174, 4.428], [-4.174, 8.349, 4.428], [0.0, 0.0, 4.428], [-0.05, 6.266, 5.912], [-4.177, 2.088, 5.895], [-4.128, 6.257, 5.912], [-4.202, 10.44, 5.892], [0.028, 2.085, 5.892], [-6.22, 6.238, 7.356], [2.044, 6.288, 7.352], [-2.067, 2.104, 7.343], [-2.089, 6.264, 7.481], [-2.111, 10.425, 7.348], [2.087, 4.177, 8.794], [-6.243, 4.156, 8.848], [2.064, 8.374, 8.838], [-2.037, 4.117, 8.906], [-2.141, 8.41, 8.905], [-0.007, 0.007, 10.362], [0.118, 3.856, 10.389], [-4.293, 8.671, 10.393], [-0.018, 8.728, 10.359], [-4.156, 3.8, 10.367], [-2.098, 6.265, 11.958], [0.279, 1.939, 12.302], [-6.328, 3.889, 12.27], [-4.457, 10.595, 12.294], [2.146, 8.646, 12.274], [-4.183, 2.084, 12.506], [-6.281, 8.351, 12.724], [-3.77, 4.986, 12.766], [-0.413, 7.534, 12.75], [-5.815, 6.069, 12.871], [1.637, 6.465, 12.854], [-0.861, 4.589, 12.798], [-3.336, 7.934, 12.811], [-1.89, 2.517, 12.904], [-2.298, 10.004, 12.894], [-0.016, 0.002, 14.533], [-5.465, 3.732, 14.824], [1.264, 8.766, 14.843], [0.442, 2.953, 14.868], [-4.65, 9.604, 14.859], [-2.076, 6.263, 14.88], [-2.528, 3.333, 14.84], [-1.65, 9.182, 14.83], [-5.03, 6.701, 14.843], [0.828, 5.832, 14.822], [-3.802, 5.01, 16.611], [2.071, 4.202, 16.643], [-0.382, 7.49, 16.661], [-2.964, 10.889, 16.564], [-1.237, 1.637, 16.573], [-0.836, 4.581, 16.662], [-3.331, 7.97, 16.626], [2.513, 7.114, 16.604], [-4.196, 2.083, 16.595], [-6.72, 5.397, 16.561], [-2.121, 6.255, 18.456], [-4.572, 9.639, 18.465], [1.265, 8.8, 18.466], [-5.458, 3.755, 18.464], [0.401, 2.862, 18.459], [-2.56, 3.291, 18.438], [-4.992, 6.666, 18.433], [0.838, 5.834, 18.622], [-1.708, 9.234, 18.447], [0.009, 0.026, 18.44], [-3.749, 4.983, 20.333], [2.176, 4.034, 20.288], [-0.517, 7.647, 20.294], [-2.955, 10.904, 20.36], [-1.254, 1.674, 20.376], [-0.968, 4.462, 20.291], [-3.35, 7.936, 20.336], [2.619, 7.21, 20.332], [-4.196, 2.074, 20.344], [-6.675, 5.462, 20.354]]}}, {"contact_face": "(110)", "contact_strains_percent": [0.8, -5.0], "area_angstrom2": 104.6, "formula": "In48P54Rh67Zr24", "electron_barrier_eV": 0.34, "hole_barrier_eV": 0.99, "interface_energy_J_per_m2": -0.08, "rough_electron_barriers_at_the_semiconductors_upper_and_lower_faces_from_the_field_in_its_middle_eV": [0.68, 0.01], "depth_of_the_deepest_atom_whose_bonding_differs_from_the_bulks_angstrom": 4.3, "k_mesh": [4, 2, 1], "largest_force_eV_per_angstrom": 0.08, "relaxation_settled": true, "thickest_mixed_layer_angstrom": 2.7, "contact_atoms": 91, "contact_atoms_over_3.6_angstrom_from_the_semiconductors": 45, "structure_from_the_learned_potential": {"lattice_angstrom": [[4.174, 8.349, 0.0], [-8.349, 8.349, 0.0], [1.65, 3.164, 37.502]], "species": ["Zr", "Zr", "Zr", "Zr", "Zr", "Rh", "Rh", "Rh", "Rh", "Rh", "Rh", "Rh", "Rh", "Rh", "Rh", "Rh", "Rh", "Rh", "Rh", "Rh", "Zr", "Zr", "Zr", "Zr", "Zr", "Rh", "Rh", "Rh", "Rh", "P", "P", "P", "P", "P", "P", "Rh", "Rh", "In", "In", "In", "In", "In", "In", "Rh", "P", "P", "P", "P", "P", "P", "In", "In", "In", "In", "In", "In", "P", "P", "P", "P", "P", "P", "In", "In", "In", "In", "In", "In", "P", "P", "P", "P", "P", "P", "In", "In", "In", "In", "In", "In", "P", "P", "P", "P", "P", "P", "In", "In", "In", "In", "In", "In", "P", "P", "P", "P", "P", "P", "In", "In", "In", "In", "In", "In", "P", "P", "P", "P", "P", "P", "In", "In", "In", "In", "In", "In", "P", "P", "P", "P", "P", "P", "In", "In", "In", "In", "In", "In", "Rh", "P", "P", "P", "Rh", "Rh", "P", "Rh", "Zr", "Rh", "Zr", "Zr", "P", "Zr", "P", "Rh", "Rh", "Rh", "Rh", "Rh", "Rh", "Rh", "Rh", "Rh", "Rh", "Rh", "Zr", "Rh", "Rh", "Rh", "Zr", "Zr", "Rh", "Zr", "Zr", "Rh", "Rh", "Rh", "Rh", "Rh", "Rh", "Rh", "Rh", "Rh", "Rh", "Zr", "Zr", "Zr", "Zr", "Zr", "Rh", "Rh", "Rh", "Rh", "Rh", "Rh", "Rh", "Rh", "Rh", "Rh", "Rh", "Rh", "Rh", "Rh", "Rh"], "cartesian_positions_angstrom": [[0.667, 8.638, -16.077], [-0.124, 1.983, -16.049], [-2.709, 6.942, -16.029], [-1.834, 13.674, -15.976], [-5.114, 11.998, -15.965], [-1.428, 4.45, -15.968], [-3.905, 9.515, -15.95], [1.937, 6.157, -15.949], [-0.574, 11.111, -15.954], [-7.227, 7.811, -15.935], [-0.392, 6.53, -14.612], [2.996, 8.234, -14.6], [1.697, 10.715, -14.589], [-1.63, 9.06, -14.568], [0.895, 4.088, -14.572], [-6.202, 9.928, -14.548], [-4.948, 7.458, -14.528], [-3.76, 4.793, -14.505], [-4.141, 14.14, -14.444], [-2.77, 11.636, -14.4], [-1.403, 4.42, -13.273], [-7.266, 7.957, -13.186], [1.815, 6.326, -13.182], [-3.854, 9.654, -13.17], [-0.521, 10.924, -13.062], [-5.219, 11.997, -12.973], [-2.662, 6.85, -12.893], [-0.12, 1.991, -12.89], [-1.796, 13.804, -12.845], [-0.673, 7.934, -12.836], [2.03, 9.29, -12.832], [1.008, 3.878, -12.233], [-4.791, 7.426, -12.182], [-3.816, 4.948, -12.132], [-4.044, 13.794, -12.088], [-2.909, 11.702, -11.449], [0.811, 8.28, -11.191], [-5.313, 10.713, -10.491], [-1.295, 6.421, -10.465], [-1.208, 2.048, -10.439], [-1.377, 9.845, -10.348], [2.226, 6.202, -10.165], [-6.091, 6.296, -10.079], [-0.264, 12.389, -10.105], [-2.079, 4.2, -9.315], [-2.462, 12.336, -9.205], [-6.23, 8.593, -9.018], [2.078, 8.486, -8.894], [-6.276, 12.454, -8.786], [-2.07, 8.131, -8.682], [0.059, 0.063, -7.448], [-0.149, 4.169, -7.441], [0.031, 8.369, -7.285], [-0.026, 12.487, -7.469], [-4.241, 8.331, -7.383], [-4.213, 12.528, -7.292], [-0.02, 2.108, -5.925], [0.009, 6.223, -5.912], [0.008, 10.485, -5.899], [-4.197, 6.211, -5.953], [-4.171, 10.409, -5.894], [-4.151, 14.673, -5.935], [-6.262, 6.262, -4.428], [-6.262, 10.436, -4.428], [2.087, 6.262, -4.428], [-2.087, 2.087, -4.428], [-2.087, 6.262, -4.428], [-2.087, 10.436, -4.428], [-6.262, 8.349, -2.952], [2.087, 4.174, -2.952], [2.087, 8.349, -2.952], [-2.087, 4.174, -2.952], [-2.087, 8.349, -2.952], [-2.087, 12.524, -2.952], [0.0, 12.524, -1.476], [-4.174, 8.349, -1.476], [-4.174, 12.524, -1.476], [0.0, 0.0, -1.476], [0.0, 4.174, -1.476], [0.0, 8.349, -1.476], [-4.174, 6.262, 0.0], [-4.174, 10.436, 0.0], [-4.174, 14.611, 0.0], [0.0, 2.087, 0.0], [0.0, 6.262, 0.0], [0.0, 10.436, 0.0], [-2.087, 2.087, 1.476], [-2.087, 6.262, 1.476], [-2.087, 10.436, 1.476], [-2.087, 14.611, 1.476], [-6.262, 10.436, 1.476], [2.087, 6.262, 1.476], [-2.087, 4.174, 2.952], [-2.087, 8.349, 2.952], [-2.087, 12.524, 2.952], [-6.262, 8.349, 2.952], [2.087, 4.174, 2.952], [2.087, 8.349, 2.952], [0.0, 0.0, 4.428], [0.0, 4.174, 4.428], [0.0, 8.349, 4.428], [-4.174, 4.174, 4.428], [-4.174, 8.349, 4.428], [-4.174, 12.524, 4.428], [-0.028, 2.089, 5.847], [-0.013, 6.275, 5.925], [0.008, 10.423, 5.92], [-4.131, 6.259, 5.938], [-4.157, 10.426, 5.894], [-4.201, 14.615, 5.905], [-2.094, 14.669, 7.349], [-6.297, 10.451, 7.289], [2.067, 6.283, 7.424], [-2.057, 2.109, 7.378], [-2.054, 6.228, 7.491], [-2.082, 10.414, 7.398], [1.943, 4.141, 8.793], [-6.274, 8.406, 8.791], [-2.169, 12.566, 8.8], [2.262, 8.376, 8.895], [-2.021, 4.122, 8.962], [-2.045, 8.324, 9.022], [-4.3, 12.004, 10.11], [0.218, 9.12, 10.161], [-0.073, 12.348, 10.208], [-4.29, 9.054, 10.257], [0.145, 0.418, 10.511], [0.107, 3.492, 10.595], [-1.886, 7.858, 11.463], [-0.681, 5.77, 11.878], [-5.621, 6.844, 12.094], [-4.861, 13.614, 12.126], [-0.02, 10.742, 12.279], [-3.62, 15.42, 12.622], [-1.99, 9.728, 12.824], [1.352, 5.117, 12.832], [-3.214, 5.903, 12.843], [-4.283, 8.516, 12.854], [-2.18, 12.615, 12.957], [-5.643, 10.964, 12.967], [-2.153, 3.375, 13.149], [0.326, 7.876, 13.157], [-0.406, 0.588, 13.638], [0.032, 2.854, 13.916], [-0.946, 5.524, 14.282], [-6.601, 8.92, 14.332], [-4.558, 13.027, 14.344], [-2.048, 8.0, 14.354], [1.577, 9.813, 14.376], [2.55, 7.182, 14.378], [-5.403, 6.369, 14.392], [-3.344, 10.619, 14.395], [0.089, 12.284, 14.489], [-5.692, 10.975, 15.746], [1.407, 5.023, 15.729], [-2.265, 12.651, 15.756], [0.249, 7.62, 15.773], [-3.121, 5.985, 15.828], [-0.958, 10.13, 15.789], [-3.507, 15.133, 15.892], [-0.511, 0.929, 15.933], [-4.348, 8.476, 15.89], [-1.797, 3.494, 16.011], [-0.785, 5.573, 17.238], [-3.303, 10.574, 17.202], [2.518, 7.188, 17.224], [0.012, 12.222, 17.259], [-6.615, 8.896, 17.285], [0.48, 3.024, 17.326], [-2.044, 8.066, 17.214], [-4.593, 13.059, 17.213], [1.295, 9.7, 17.25], [-5.398, 6.389, 17.269], [0.24, 7.64, 18.666], [-2.284, 12.654, 18.665], [-0.594, 0.935, 18.729], [-3.098, 5.963, 18.672], [-5.572, 10.985, 18.68], [1.51, 5.141, 18.654], [-1.028, 10.136, 18.635], [-3.518, 15.147, 18.679], [-1.85, 3.453, 18.703], [-4.33, 8.478, 18.683], [-2.064, 8.037, 20.097], [-4.542, 13.072, 20.108], [1.254, 9.708, 20.088], [-5.377, 6.393, 20.115], [0.478, 3.052, 20.099], [-0.793, 5.546, 20.082], [-3.299, 10.565, 20.109], [2.547, 7.22, 20.103], [0.0, 12.214, 20.093], [-6.625, 8.894, 20.121]]}, "structure_relaxed_in_r2scan": {"lattice_angstrom": [[4.174, 8.349, 0.0], [-8.349, 8.349, 0.0], [1.638, 3.167, 37.508]], "species": ["Zr", "Zr", "Zr", "Zr", "Zr", "Rh", "Rh", "Rh", "Rh", "Rh", "Rh", "Rh", "Rh", "Rh", "Rh", "Rh", "Rh", "Rh", "Rh", "Rh", "Zr", "Zr", "Zr", "Zr", "Zr", "Rh", "Rh", "Rh", "Rh", "P", "P", "P", "P", "P", "P", "Rh", "Rh", "In", "In", "In", "In", "In", "In", "Rh", "P", "P", "P", "P", "P", "P", "In", "In", "In", "In", "In", "In", "P", "P", "P", "P", "P", "P", "In", "In", "In", "In", "In", "In", "P", "P", "P", "P", "P", "P", "In", "In", "In", "In", "In", "In", "P", "P", "P", "P", "P", "P", "In", "In", "In", "In", "In", "In", "P", "P", "P", "P", "P", "P", "In", "In", "In", "In", "In", "In", "P", "P", "P", "P", "P", "P", "In", "In", "In", "In", "In", "In", "P", "P", "P", "P", "P", "P", "In", "In", "In", "In", "In", "In", "Rh", "P", "P", "P", "Rh", "Rh", "P", "Rh", "Zr", "Rh", "Zr", "Zr", "P", "Zr", "P", "Rh", "Rh", "Rh", "Rh", "Rh", "Rh", "Rh", "Rh", "Rh", "Rh", "Rh", "Zr", "Rh", "Rh", "Rh", "Zr", "Zr", "Rh", "Zr", "Zr", "Rh", "Rh", "Rh", "Rh", "Rh", "Rh", "Rh", "Rh", "Rh", "Rh", "Zr", "Zr", "Zr", "Zr", "Zr", "Rh", "Rh", "Rh", "Rh", "Rh", "Rh", "Rh", "Rh", "Rh", "Rh", "Rh", "Rh", "Rh", "Rh", "Rh"], "cartesian_positions_angstrom": [[0.685, 8.635, -16.08], [-0.11, 1.972, -16.063], [-2.705, 6.927, -16.057], [-1.821, 13.652, -15.991], [-5.099, 11.986, -15.982], [-1.421, 4.447, -15.972], [-3.894, 9.501, -15.94], [1.946, 6.149, -15.932], [-0.576, 11.097, -15.929], [-7.216, 7.805, -15.94], [-0.4, 6.529, -14.611], [3.007, 8.241, -14.598], [1.728, 10.698, -14.579], [-1.631, 9.019, -14.55], [0.908, 4.072, -14.562], [-6.195, 9.933, -14.521], [-4.943, 7.449, -14.552], [-3.737, 4.777, -14.508], [-4.111, 14.122, -14.453], [-2.783, 11.609, -14.38], [-1.385, 4.408, -13.28], [-7.25, 7.957, -13.216], [1.834, 6.302, -13.184], [-3.868, 9.622, -13.165], [-0.509, 10.913, -13.072], [-5.206, 12.004, -12.99], [-2.649, 6.865, -12.912], [-0.118, 1.974, -12.894], [-1.77, 13.773, -12.856], [-0.649, 7.909, -12.851], [2.036, 9.265, -12.835], [1.019, 3.861, -12.218], [-4.79, 7.395, -12.2], [-3.782, 4.946, -12.143], [-4.022, 13.793, -12.106], [-2.918, 11.712, -11.455], [0.786, 8.278, -11.202], [-5.301, 10.709, -10.504], [-1.322, 6.476, -10.431], [-1.216, 2.037, -10.435], [-1.362, 9.862, -10.356], [2.182, 6.224, -10.157], [-6.098, 6.33, -10.075], [-0.285, 12.439, -10.111], [-2.086, 4.208, -9.319], [-2.46, 12.346, -9.202], [-6.226, 8.618, -9.0], [2.062, 8.489, -8.878], [-6.269, 12.46, -8.797], [-2.097, 8.186, -8.66], [0.056, 0.069, -7.454], [-0.145, 4.167, -7.455], [0.017, 8.364, -7.284], [-0.016, 12.49, -7.478], [-4.252, 8.349, -7.358], [-4.22, 12.543, -7.289], [-0.021, 2.113, -5.922], [0.008, 6.222, -5.909], [0.006, 10.485, -5.899], [-4.198, 6.21, -5.946], [-4.176, 10.427, -5.876], [-4.154, 14.683, -5.931], [-6.262, 6.262, -4.428], [-6.262, 10.436, -4.428], [2.087, 6.262, -4.428], [-2.087, 2.087, -4.428], [-2.087, 6.262, -4.428], [-2.087, 10.436, -4.428], [-6.262, 8.349, -2.952], [2.087, 4.174, -2.952], [2.087, 8.349, -2.952], [-2.087, 4.174, -2.952], [-2.087, 8.349, -2.952], [-2.087, 12.524, -2.952], [0.0, 12.524, -1.476], [-4.174, 8.349, -1.476], [-4.174, 12.524, -1.476], [0.0, 0.0, -1.476], [0.0, 4.174, -1.476], [0.0, 8.349, -1.476], [-4.174, 6.262, 0.0], [-4.174, 10.436, 0.0], [-4.174, 14.611, 0.0], [0.0, 2.087, 0.0], [0.0, 6.262, 0.0], [0.0, 10.436, 0.0], [-2.087, 2.087, 1.476], [-2.087, 6.262, 1.476], [-2.087, 10.436, 1.476], [-2.087, 14.611, 1.476], [-6.262, 10.436, 1.476], [2.087, 6.262, 1.476], [-2.087, 4.174, 2.952], [-2.087, 8.349, 2.952], [-2.087, 12.524, 2.952], [-6.262, 8.349, 2.952], [2.087, 4.174, 2.952], [2.087, 8.349, 2.952], [0.0, 0.0, 4.428], [0.0, 4.174, 4.428], [0.0, 8.349, 4.428], [-4.174, 4.174, 4.428], [-4.174, 8.349, 4.428], [-4.174, 12.524, 4.428], [-0.031, 2.089, 5.847], [-0.007, 6.273, 5.909], [0.008, 10.427, 5.908], [-4.124, 6.259, 5.929], [-4.162, 10.43, 5.885], [-4.196, 14.617, 5.896], [-2.087, 14.664, 7.338], [-6.298, 10.461, 7.294], [2.07, 6.276, 7.412], [-2.064, 2.121, 7.384], [-2.038, 6.222, 7.484], [-2.082, 10.418, 7.386], [1.938, 4.153, 8.791], [-6.252, 8.406, 8.785], [-2.151, 12.563, 8.784], [2.25, 8.377, 8.883], [-1.998, 4.13, 8.974], [-2.035, 8.332, 8.987], [-4.286, 11.99, 10.073], [0.216, 9.092, 10.177], [-0.072, 12.406, 10.227], [-4.261, 9.062, 10.249], [0.156, 0.381, 10.482], [0.126, 3.475, 10.626], [-1.894, 7.878, 11.478], [-0.69, 5.809, 11.873], [-5.644, 6.835, 12.114], [-4.854, 13.583, 12.107], [0.008, 10.758, 12.275], [-3.655, 15.418, 12.615], [-1.957, 9.749, 12.826], [1.358, 5.111, 12.816], [-3.219, 5.867, 12.884], [-4.297, 8.488, 12.855], [-2.195, 12.634, 12.972], [-5.652, 10.957, 12.96], [-2.161, 3.424, 13.213], [0.345, 7.877, 13.175], [-0.41, 0.588, 13.662], [0.055, 2.854, 13.96], [-0.901, 5.555, 14.278], [-6.602, 8.899, 14.308], [-4.578, 13.045, 14.332], [-2.063, 7.998, 14.32], [1.573, 9.814, 14.374], [2.55, 7.175, 14.381], [-5.413, 6.374, 14.407], [-3.363, 10.596, 14.361], [0.058, 12.256, 14.507], [-5.699, 10.975, 15.734], [1.422, 5.032, 15.776], [-2.291, 12.645, 15.748], [0.252, 7.617, 15.784], [-3.114, 5.986, 15.796], [-0.977, 10.122, 15.839], [-3.507, 15.129, 15.923], [-0.524, 0.934, 15.942], [-4.347, 8.476, 15.904], [-1.806, 3.508, 16.027], [-0.792, 5.581, 17.232], [-3.319, 10.582, 17.208], [2.517, 7.199, 17.241], [0.005, 12.225, 17.27], [-6.622, 8.902, 17.282], [0.48, 3.015, 17.307], [-2.053, 8.053, 17.212], [-4.589, 13.056, 17.212], [1.302, 9.703, 17.246], [-5.398, 6.38, 17.269], [0.239, 7.64, 18.681], [-2.283, 12.65, 18.674], [-0.597, 0.931, 18.745], [-3.095, 5.951, 18.678], [-5.573, 10.978, 18.691], [1.493, 5.13, 18.654], [-1.025, 10.134, 18.647], [-3.514, 15.14, 18.69], [-1.853, 3.456, 18.704], [-4.329, 8.473, 18.681], [-2.075, 8.023, 20.109], [-4.543, 13.067, 20.105], [1.262, 9.706, 20.109], [-5.374, 6.383, 20.115], [0.469, 3.04, 20.109], [-0.797, 5.547, 20.095], [-3.31, 10.559, 20.109], [2.554, 7.211, 20.114], [0.009, 12.212, 20.113], [-6.631, 8.886, 20.124]]}}, {"contact_face": "(110)", "contact_strains_percent": [6.2, 0.2], "area_angstrom2": 69.7, "formula": "In32P38Rh48Zr18", "electron_barrier_eV": 0.55, "hole_barrier_eV": 0.78, "interface_energy_J_per_m2": -0.21, "rough_electron_barriers_at_the_semiconductors_upper_and_lower_faces_from_the_field_in_its_middle_eV": [0.61, 0.49], "k_mesh": [4, 2, 1], "largest_force_eV_per_angstrom": 0.073, "relaxation_settled": true, "thickest_mixed_layer_angstrom": 0.9, "contact_atoms": 66, "contact_atoms_over_3.6_angstrom_from_the_semiconductors": 40, "structure_from_the_learned_potential": {"lattice_angstrom": [[4.174, 4.174, 0.0], [-8.349, 8.349, 0.0], [-5.827, 1.662, 40.248]], "species": ["Zr", "Zr", "Zr", "Rh", "Rh", "Rh", "Rh", "Rh", "Rh", "Rh", "Rh", "Rh", "Zr", "Zr", "Zr", "Rh", "Rh", "P", "P", "P", "P", "Rh", "P", "In", "In", "In", "In", "P", "P", "P", "P", "In", "In", "In", "In", "P", "P", "P", "P", "In", "In", "In", "In", "P", "P", "P", "P", "In", "In", "In", "In", "P", "P", "P", "P", "In", "In", "In", "In", "P", "P", "P", "P", "In", "In", "In", "In", "P", "P", "P", "P", "In", "In", "In", "In", "P", "P", "P", "P", "In", "In", "In", "In", "P", "P", "P", "P", "P", "Rh", "Rh", "Rh", "Zr", "Zr", "Zr", "Rh", "Rh", "Rh", "Rh", "Rh", "Rh", "Rh", "Rh", "Rh", "Zr", "Zr", "Zr", "Rh", "Rh", "Rh", "Rh", "Rh", "Rh", "Zr", "Zr", "Zr", "Rh", "Rh", "Rh", "Rh", "Rh", "Rh", "Rh", "Rh", "Rh", "Zr", "Zr", "Zr", "Rh", "Rh", "Rh", "Rh", "Rh", "Rh", "Rh", "Rh", "Rh"], "cartesian_positions_angstrom": [[-3.808, 5.878, -16.117], [-1.006, 3.046, -16.094], [-6.607, 8.661, -16.071], [-4.484, 10.774, -16.02], [1.107, 5.18, -16.026], [-1.726, 7.94, -15.962], [-1.265, 5.558, -14.762], [-4.12, 8.391, -14.68], [1.513, 2.839, -14.662], [3.436, 4.77, -14.648], [0.651, 7.603, -14.621], [-2.061, 10.282, -14.566], [0.997, 5.255, -13.321], [-4.41, 10.738, -13.322], [-2.027, 7.595, -13.257], [-6.611, 8.734, -13.252], [-0.95, 2.97, -13.13], [-2.402, 4.672, -13.073], [-4.998, 7.192, -12.978], [1.251, 2.555, -12.393], [-0.436, 0.781, -12.358], [-4.276, 5.306, -12.064], [-0.231, 7.028, -11.474], [-2.32, 10.293, -10.452], [-2.097, 2.228, -10.408], [-5.493, 10.416, -10.287], [-2.444, 6.233, -10.21], [-6.229, 8.295, -8.967], [2.148, 4.222, -8.956], [-2.036, 4.171, -8.788], [-2.213, 8.331, -8.752], [4.224, 4.234, -7.45], [0.1, 4.174, -7.399], [-0.042, 8.299, -7.398], [-4.271, 8.331, -7.306], [0.019, 2.096, -5.91], [0.01, 6.238, -5.895], [-4.184, 6.213, -5.891], [-4.188, 10.486, -5.917], [-2.087, 10.436, -4.428], [-6.262, 10.436, -4.428], [2.087, 6.262, -4.428], [-2.087, 6.262, -4.428], [-6.262, 8.349, -2.952], [2.087, 4.174, -2.952], [-2.087, 4.174, -2.952], [-2.087, 8.349, -2.952], [0.0, 8.349, -1.476], [-4.174, 8.349, -1.476], [4.174, 4.174, -1.476], [0.0, 4.174, -1.476], [-4.174, 6.262, 0.0], [-4.174, 10.436, 0.0], [0.0, 2.087, 0.0], [0.0, 6.262, 0.0], [2.087, 6.262, 1.476], [-2.087, 6.262, 1.476], [-2.087, 10.436, 1.476], [2.087, 2.087, 1.476], [-2.087, 4.174, 2.952], [-2.087, 8.349, 2.952], [-6.262, 8.349, 2.952], [2.087, 4.174, 2.952], [4.174, 4.174, 4.428], [0.0, 4.174, 4.428], [0.0, 8.349, 4.428], [-4.174, 8.349, 4.428], [0.052, 2.086, 5.876], [-0.013, 6.262, 5.934], [-4.226, 6.26, 5.881], [-4.162, 10.436, 5.93], [-2.073, 10.424, 7.438], [2.087, 2.09, 7.414], [2.161, 6.256, 7.337], [-2.181, 6.258, 7.366], [-2.09, 4.158, 8.819], [2.227, 4.189, 8.856], [-2.243, 8.331, 8.904], [-6.259, 8.355, 8.933], [-0.067, 7.674, 10.068], [0.07, 4.767, 10.081], [-4.288, 8.938, 10.486], [-4.099, 12.217, 10.506], [-1.684, 1.893, 12.296], [0.099, 3.444, 12.321], [-2.486, 6.305, 12.354], [-4.139, 4.684, 12.359], [-5.928, 8.55, 12.857], [0.449, 1.196, 12.87], [-4.624, 6.807, 13.194], [-2.013, 4.077, 13.226], [0.046, 6.14, 13.271], [2.838, 3.222, 13.314], [-2.647, 8.999, 13.356], [-7.167, 7.251, 14.499], [2.444, 5.706, 14.6], [0.489, 3.73, 14.595], [-0.287, 8.51, 14.646], [-2.251, 6.569, 14.669], [-4.947, 9.361, 14.692], [2.896, 3.359, 15.948], [0.116, 6.118, 15.987], [-2.621, 8.951, 16.001], [0.774, 1.27, 16.024], [-1.973, 4.04, 16.065], [-4.746, 6.818, 16.073], [2.563, 5.792, 17.362], [-0.212, 8.573, 17.382], [-3.019, 11.377, 17.337], [0.456, 3.677, 17.362], [-2.324, 6.476, 17.39], [-5.132, 9.254, 17.386], [0.119, 6.127, 18.742], [-2.674, 8.928, 18.743], [2.894, 3.353, 18.727], [-1.965, 4.046, 18.763], [-4.758, 6.833, 18.758], [0.808, 1.267, 18.742], [0.47, 3.693, 20.12], [-2.316, 6.484, 20.111], [-5.112, 9.274, 20.123], [2.553, 5.78, 20.114], [-0.234, 8.564, 20.11], [-3.026, 11.36, 20.088], [-1.969, 4.049, 21.48], [-4.757, 6.836, 21.47], [0.805, 1.268, 21.49], [0.122, 6.136, 21.469], [-2.666, 8.923, 21.461], [2.896, 3.356, 21.478], [2.539, 5.782, 22.852], [-0.231, 8.574, 22.845], [-3.028, 11.335, 22.816], [0.466, 3.701, 22.876], [-2.296, 6.505, 22.835], [-5.101, 9.274, 22.863]]}, "structure_relaxed_in_r2scan": {"lattice_angstrom": [[4.174, 4.174, 0.0], [-8.349, 8.349, 0.0], [-5.741, 1.696, 40.157]], "species": ["Zr", "Zr", "Zr", "Rh", "Rh", "Rh", "Rh", "Rh", "Rh", "Rh", "Rh", "Rh", "Zr", "Zr", "Zr", "Rh", "Rh", "P", "P", "P", "P", "Rh", "P", "In", "In", "In", "In", "P", "P", "P", "P", "In", "In", "In", "In", "P", "P", "P", "P", "In", "In", "In", "In", "P", "P", "P", "P", "In", "In", "In", "In", "P", "P", "P", "P", "In", "In", "In", "In", "P", "P", "P", "P", "In", "In", "In", "In", "P", "P", "P", "P", "In", "In", "In", "In", "P", "P", "P", "P", "In", "In", "In", "In", "P", "P", "P", "P", "P", "Rh", "Rh", "Rh", "Zr", "Zr", "Zr", "Rh", "Rh", "Rh", "Rh", "Rh", "Rh", "Rh", "Rh", "Rh", "Zr", "Zr", "Zr", "Rh", "Rh", "Rh", "Rh", "Rh", "Rh", "Zr", "Zr", "Zr", "Rh", "Rh", "Rh", "Rh", "Rh", "Rh", "Rh", "Rh", "Rh", "Zr", "Zr", "Zr", "Rh", "Rh", "Rh", "Rh", "Rh", "Rh", "Rh", "Rh", "Rh"], "cartesian_positions_angstrom": [[-3.914, 5.84, -15.993], [-1.129, 3.031, -16.003], [-6.731, 8.644, -16.045], [-4.584, 10.771, -15.96], [1.012, 5.174, -15.934], [-1.828, 7.933, -15.876], [-1.32, 5.565, -14.688], [-4.256, 8.424, -14.648], [1.394, 2.783, -14.607], [3.346, 4.762, -14.603], [0.462, 7.545, -14.307], [-2.193, 10.257, -14.446], [0.984, 5.124, -13.261], [-4.552, 10.754, -13.238], [-2.252, 7.623, -13.215], [-6.739, 8.724, -13.256], [-1.015, 2.961, -13.056], [-2.409, 4.722, -13.026], [-5.11, 7.252, -12.975], [1.19, 2.516, -12.317], [-0.53, 0.744, -12.313], [-4.368, 5.355, -12.112], [-0.192, 7.118, -11.699], [-2.335, 10.299, -10.447], [-2.105, 2.253, -10.407], [-5.484, 10.429, -10.214], [-2.509, 6.23, -10.287], [-6.24, 8.298, -8.948], [2.132, 4.25, -8.94], [-2.028, 4.213, -8.807], [-2.184, 8.303, -8.792], [4.212, 4.246, -7.427], [0.098, 4.181, -7.381], [-0.025, 8.309, -7.402], [-4.249, 8.314, -7.32], [0.016, 2.107, -5.901], [0.009, 6.253, -5.9], [-4.184, 6.213, -5.89], [-4.186, 10.474, -5.928], [-2.087, 10.436, -4.428], [-6.262, 10.436, -4.428], [2.087, 6.262, -4.428], [-2.087, 6.262, -4.428], [-6.262, 8.349, -2.952], [2.087, 4.174, -2.952], [-2.087, 4.174, -2.952], [-2.087, 8.349, -2.952], [0.0, 8.349, -1.476], [-4.174, 8.349, -1.476], [4.174, 4.174, -1.476], [0.0, 4.174, -1.476], [-4.174, 6.262, 0.0], [-4.174, 10.436, 0.0], [0.0, 2.087, 0.0], [0.0, 6.262, 0.0], [2.087, 6.262, 1.476], [-2.087, 6.262, 1.476], [-2.087, 10.436, 1.476], [2.087, 2.087, 1.476], [-2.087, 4.174, 2.952], [-2.087, 8.349, 2.952], [-6.262, 8.349, 2.952], [2.087, 4.174, 2.952], [4.174, 4.174, 4.428], [0.0, 4.174, 4.428], [0.0, 8.349, 4.428], [-4.174, 8.349, 4.428], [0.055, 2.087, 5.876], [0.003, 6.26, 5.932], [-4.218, 6.258, 5.868], [-4.162, 10.438, 5.931], [-2.058, 10.429, 7.424], [2.088, 2.076, 7.42], [2.173, 6.244, 7.347], [-2.17, 6.258, 7.344], [-2.088, 4.165, 8.806], [2.219, 4.176, 8.877], [-2.233, 8.327, 8.865], [-6.21, 8.343, 8.939], [-0.068, 7.69, 10.031], [0.054, 4.824, 10.066], [-4.231, 8.976, 10.48], [-4.066, 12.278, 10.484], [-1.759, 1.929, 12.289], [0.061, 3.475, 12.314], [-2.538, 6.364, 12.34], [-4.212, 4.728, 12.345], [-6.008, 8.597, 12.997], [0.376, 1.199, 12.784], [-4.67, 6.865, 13.228], [-2.06, 4.117, 13.204], [0.003, 6.179, 13.266], [2.736, 3.23, 13.322], [-2.674, 9.045, 13.345], [-7.231, 7.275, 14.487], [2.414, 5.76, 14.578], [0.41, 3.746, 14.572], [-0.293, 8.554, 14.619], [-2.289, 6.584, 14.646], [-4.938, 9.395, 14.736], [2.854, 3.411, 15.92], [0.08, 6.158, 15.965], [-2.617, 8.962, 15.995], [0.746, 1.31, 16.026], [-1.999, 4.072, 16.056], [-4.769, 6.838, 16.079], [2.535, 5.827, 17.357], [-0.219, 8.618, 17.373], [-3.047, 11.403, 17.328], [0.432, 3.703, 17.357], [-2.361, 6.491, 17.382], [-5.167, 9.275, 17.396], [0.093, 6.148, 18.714], [-2.695, 8.958, 18.73], [2.872, 3.382, 18.72], [-1.993, 4.07, 18.758], [-4.778, 6.865, 18.759], [0.781, 1.295, 18.733], [0.445, 3.727, 20.125], [-2.344, 6.512, 20.108], [-5.123, 9.304, 20.127], [2.539, 5.817, 20.109], [-0.27, 8.594, 20.095], [-3.036, 11.396, 20.091], [-1.998, 4.074, 21.478], [-4.784, 6.866, 21.47], [0.789, 1.291, 21.49], [0.104, 6.178, 21.437], [-2.695, 8.958, 21.456], [2.871, 3.374, 21.486], [2.51, 5.774, 22.821], [-0.279, 8.596, 22.837], [-3.082, 11.345, 22.816], [0.457, 3.702, 22.885], [-2.318, 6.554, 22.815], [-5.139, 9.31, 22.916]]}}, {"contact_face": "(210)", "contact_strains_percent": [6.2, -5.0], "area_angstrom2": 69.7, "formula": "In32P36Rh42Zr15", "electron_barrier_eV": 0.16, "hole_barrier_eV": 1.18, "interface_energy_J_per_m2": -0.2, "rough_electron_barriers_at_the_semiconductors_upper_and_lower_faces_from_the_field_in_its_middle_eV": [-0.11, 0.43], "k_mesh": [4, 4, 1], "largest_force_eV_per_angstrom": 0.082, "relaxation_settled": true, "thickest_mixed_layer_angstrom": 2.4, "contact_atoms": 57, "contact_atoms_over_3.6_angstrom_from_the_semiconductors": 27, "structure_from_the_learned_potential": {"lattice_angstrom": [[8.349, 0.0, 0.0], [0.0, 8.349, 0.0], [-3.909, 3.674, 36.422]], "species": ["Rh", "Rh", "Rh", "Rh", "Rh", "Rh", "Zr", "Zr", "Rh", "Rh", "Rh", "Rh", "Zr", "Zr", "Rh", "Rh", "P", "P", "P", "P", "Rh", "In", "In", "In", "In", "P", "P", "P", "P", "In", "In", "In", "In", "P", "P", "P", "P", "In", "In", "In", "In", "P", "P", "P", "P", "In", "In", "In", "In", "P", "P", "P", "P", "In", "In", "In", "In", "P", "P", "P", "P", "In", "In", "In", "In", "P", "P", "P", "P", "In", "In", "In", "In", "P", "P", "P", "P", "In", "In", "In", "In", "Rh", "Rh", "Zr", "P", "P", "Rh", "P", "P", "Rh", "Rh", "Zr", "Zr", "Rh", "Rh", "Rh", "Rh", "Rh", "Rh", "Zr", "Zr", "Rh", "Rh", "Rh", "Rh", "Zr", "Zr", "Rh", "Rh", "Rh", "Rh", "Rh", "Rh", "Zr", "Zr", "Rh", "Rh", "Rh", "Rh", "Rh", "Rh", "Zr", "Zr", "Rh", "Rh"], "cartesian_positions_angstrom": [[6.105, 1.714, -15.353], [1.921, 1.716, -15.353], [8.195, 5.869, -15.264], [4.018, 5.825, -15.237], [4.0, 0.07, -14.533], [8.194, 0.087, -14.49], [6.16, 4.243, -14.436], [1.875, 4.248, -14.429], [4.003, 2.622, -13.803], [8.188, 2.517, -13.596], [6.12, 6.8, -13.463], [1.93, 6.813, -13.428], [2.068, 1.05, -12.763], [5.91, 1.034, -12.773], [4.046, 5.085, -12.474], [8.217, 5.203, -12.458], [4.028, 7.381, -12.474], [8.188, 7.509, -12.419], [3.972, 2.915, -11.569], [8.304, 3.205, -11.495], [7.934, 1.009, -11.021], [6.085, 5.759, -10.777], [2.041, 5.773, -10.758], [2.041, 2.169, -9.874], [5.867, 2.274, -9.848], [6.458, 8.132, -9.279], [2.136, 8.088, -9.11], [2.033, 4.31, -8.616], [6.177, 4.372, -8.589], [4.105, 4.245, -7.167], [4.248, 8.317, -7.616], [-0.056, 4.177, -7.218], [0.056, 8.262, -7.545], [4.185, 6.395, -5.875], [4.18, 2.015, -5.954], [-0.003, 6.309, -5.868], [-0.002, 1.983, -5.948], [6.262, 2.087, -4.428], [6.262, 6.262, -4.428], [2.087, 2.087, -4.428], [2.087, 6.262, -4.428], [6.262, 4.174, -2.952], [6.262, 0.0, -2.952], [2.087, 4.174, -2.952], [2.087, 0.0, -2.952], [0.0, 8.349, -1.476], [0.0, 4.174, -1.476], [4.174, 8.349, -1.476], [4.174, 4.174, -1.476], [0.0, 2.087, 0.0], [0.0, 6.262, 0.0], [4.174, 2.087, 0.0], [4.174, 6.262, 0.0], [2.087, 6.262, 1.476], [2.087, 2.087, 1.476], [6.262, 6.262, 1.476], [6.262, 2.087, 1.476], [2.087, 0.0, 2.952], [2.087, 4.174, 2.952], [6.262, 0.0, 2.952], [6.262, 4.174, 2.952], [4.174, 4.174, 4.428], [4.174, 8.349, 4.428], [0.0, 4.174, 4.428], [0.0, 0.0, 4.428], [4.115, 6.28, 5.994], [4.254, 2.073, 5.894], [-0.09, 6.27, 5.949], [0.066, 2.076, 5.867], [6.356, 2.192, 7.323], [6.181, 6.393, 7.491], [2.164, 1.994, 7.311], [1.984, 6.4, 7.433], [2.087, 4.135, 8.68], [1.747, 8.408, 9.064], [6.374, 4.078, 9.093], [6.422, 0.348, 9.128], [7.475, 6.334, 10.229], [3.95, 3.6, 10.243], [4.034, 0.357, 10.292], [0.494, 3.112, 10.306], [-0.018, 0.431, 10.59], [2.216, 6.642, 10.765], [6.267, 2.242, 11.37], [4.059, 5.719, 11.957], [0.71, 5.418, 12.125], [6.378, 5.233, 12.336], [0.16, 1.192, 12.821], [4.253, 1.296, 12.969], [4.312, 3.571, 13.004], [0.065, 3.452, 13.006], [2.199, 7.593, 13.188], [6.372, 7.68, 13.221], [2.179, 1.849, 13.936], [6.373, 1.879, 14.042], [4.286, 6.065, 14.164], [0.097, 6.045, 14.16], [0.088, 0.194, 14.895], [4.287, 0.19, 14.952], [2.201, 4.382, 14.935], [6.362, 4.386, 14.996], [6.364, 6.933, 15.824], [2.192, 6.91, 15.807], [0.107, 2.75, 15.783], [4.276, 2.76, 15.777], [6.367, 1.107, 16.754], [2.188, 1.119, 16.691], [0.115, 5.26, 16.72], [4.27, 5.262, 16.725], [6.368, 3.624, 17.589], [2.19, 3.626, 17.548], [0.118, 7.809, 17.544], [4.266, 7.8, 17.607], [6.363, 6.161, 18.437], [2.193, 6.159, 18.439], [0.114, 1.965, 18.48], [4.272, 1.979, 18.458], [6.359, 0.316, 19.371], [2.203, 0.32, 19.362], [0.105, 4.509, 19.294], [4.278, 4.511, 19.306], [6.357, 2.827, 20.212], [2.198, 2.83, 20.202], [0.11, 7.058, 20.123], [4.281, 7.034, 20.231]]}, "structure_relaxed_in_r2scan": {"lattice_angstrom": [[8.349, 0.0, 0.0], [0.0, 8.349, 0.0], [-3.875, 3.669, 36.444]], "species": ["Rh", "Rh", "Rh", "Rh", "Rh", "Rh", "Zr", "Zr", "Rh", "Rh", "Rh", "Rh", "Zr", "Zr", "Rh", "Rh", "P", "P", "P", "P", "Rh", "In", "In", "In", "In", "P", "P", "P", "P", "In", "In", "In", "In", "P", "P", "P", "P", "In", "In", "In", "In", "P", "P", "P", "P", "In", "In", "In", "In", "P", "P", "P", "P", "In", "In", "In", "In", "P", "P", "P", "P", "In", "In", "In", "In", "P", "P", "P", "P", "In", "In", "In", "In", "P", "P", "P", "P", "In", "In", "In", "In", "Rh", "Rh", "Zr", "P", "P", "Rh", "P", "P", "Rh", "Rh", "Zr", "Zr", "Rh", "Rh", "Rh", "Rh", "Rh", "Rh", "Zr", "Zr", "Rh", "Rh", "Rh", "Rh", "Zr", "Zr", "Rh", "Rh", "Rh", "Rh", "Rh", "Rh", "Zr", "Zr", "Rh", "Rh", "Rh", "Rh", "Rh", "Rh", "Zr", "Zr", "Rh", "Rh"], "cartesian_positions_angstrom": [[6.08, 1.721, -15.355], [1.885, 1.712, -15.345], [8.164, 5.885, -15.279], [3.99, 5.852, -15.241], [3.969, 0.082, -14.541], [8.171, 0.099, -14.486], [6.121, 4.265, -14.505], [1.849, 4.264, -14.502], [3.974, 2.637, -13.813], [8.139, 2.553, -13.622], [6.094, 6.808, -13.506], [1.904, 6.829, -13.478], [2.005, 1.099, -12.78], [5.86, 1.052, -12.796], [4.018, 5.086, -12.488], [8.204, 5.176, -12.464], [3.995, 7.384, -12.507], [8.165, 7.482, -12.444], [3.963, 2.927, -11.578], [8.433, 3.159, -11.515], [7.87, 0.987, -11.082], [6.085, 5.741, -10.824], [2.004, 5.768, -10.79], [2.021, 2.18, -9.88], [5.894, 2.286, -9.883], [6.471, 8.132, -9.277], [2.14, 8.105, -9.094], [2.054, 4.327, -8.618], [6.182, 4.375, -8.609], [4.12, 4.24, -7.168], [4.264, 8.318, -7.629], [-0.044, 4.166, -7.236], [0.06, 8.251, -7.536], [4.19, 6.398, -5.868], [4.18, 2.008, -5.941], [-0.002, 6.296, -5.861], [-0.005, 1.978, -5.935], [6.262, 2.087, -4.428], [6.262, 6.262, -4.428], [2.087, 2.087, -4.428], [2.087, 6.262, -4.428], [6.262, 4.174, -2.952], [6.262, 0.0, -2.952], [2.087, 4.174, -2.952], [2.087, 0.0, -2.952], [0.0, 8.349, -1.476], [0.0, 4.174, -1.476], [4.174, 8.349, -1.476], [4.174, 4.174, -1.476], [0.0, 2.087, 0.0], [0.0, 6.262, 0.0], [4.174, 2.087, 0.0], [4.174, 6.262, 0.0], [2.087, 6.262, 1.476], [2.087, 2.087, 1.476], [6.262, 6.262, 1.476], [6.262, 2.087, 1.476], [2.087, 0.0, 2.952], [2.087, 4.174, 2.952], [6.262, 0.0, 2.952], [6.262, 4.174, 2.952], [4.174, 4.174, 4.428], [4.174, 8.349, 4.428], [0.0, 4.174, 4.428], [0.0, 0.0, 4.428], [4.079, 6.277, 5.965], [4.277, 2.068, 5.899], [-0.104, 6.266, 5.933], [0.072, 2.069, 5.875], [6.379, 2.13, 7.373], [6.146, 6.352, 7.459], [2.181, 1.964, 7.315], [1.958, 6.417, 7.434], [2.111, 4.128, 8.661], [1.72, 8.408, 9.085], [6.412, 4.121, 9.066], [6.383, 0.18, 9.087], [7.572, 6.334, 10.272], [3.983, 3.599, 10.215], [4.037, 0.401, 10.303], [0.547, 3.116, 10.337], [-0.064, 0.484, 10.588], [2.227, 6.638, 10.744], [6.266, 2.271, 11.41], [4.09, 5.734, 11.941], [0.807, 5.41, 12.161], [6.371, 5.232, 12.306], [0.149, 1.207, 12.841], [4.252, 1.325, 13.0], [4.328, 3.591, 12.996], [0.049, 3.48, 13.0], [2.202, 7.636, 13.189], [6.383, 7.698, 13.249], [2.17, 1.889, 13.972], [6.378, 1.906, 14.07], [4.289, 6.085, 14.138], [0.088, 6.07, 14.137], [0.11, 0.231, 14.905], [4.282, 0.223, 14.959], [2.206, 4.423, 15.018], [6.357, 4.43, 15.031], [6.37, 6.985, 15.8], [2.185, 6.959, 15.785], [0.118, 2.786, 15.759], [4.275, 2.793, 15.759], [6.375, 1.147, 16.769], [2.194, 1.157, 16.71], [0.119, 5.299, 16.734], [4.263, 5.304, 16.737], [6.379, 3.661, 17.611], [2.185, 3.659, 17.583], [0.123, 7.842, 17.557], [4.276, 7.834, 17.599], [6.37, 6.187, 18.451], [2.198, 6.184, 18.458], [0.112, 1.992, 18.458], [4.279, 2.006, 18.441], [6.365, 0.339, 19.34], [2.203, 0.35, 19.332], [0.104, 4.529, 19.311], [4.287, 4.524, 19.309], [6.358, 2.841, 20.2], [2.205, 2.851, 20.198], [0.11, 7.084, 20.141], [4.289, 7.046, 20.226]]}}], "notes_on_the_results": {"notes": ["in cells 1, 2, 3 and 4 the two interfaces together are rich in the semiconductor's anions, as the search could choose among a face's endings and add atoms; a real contact with fewer to draw on could have another barrier", "at electron barriers under 0.09 eV the Fermi level is inside r²SCAN's own conduction band, whose electrons may hold the barrier up", "in 2 of its 4 cells the two crystals have mixed, so the interface isn't abrupt: the barrier there is that of the mixed layer found, and not of the contact's own crystal and face, and the interface energy includes the heat of that reaction, as far as this thin cell and short search let it go", "the search could add or remove atoms at the chemical potentials given, as if from a reservoir, and the interface energy includes what that gained; had the two crystals been their only source, with pure elements left over, the same cells would give 0.15 J/m², or less if those elements reacted in turn"]}, "run_times": ["structure search with the learned potential PET-MAD, 6 runs (123 to 193 atoms): 608 to 1,257 s each on 16 vCPUs (AMD EPYC).", "r²SCAN relaxation in our DFT code, 4 runs (125 to 193 atoms): 204 to 390 s each on 16 vCPUs (AMD EPYC, Intel Xeon).", "r²SCAN single point in our DFT code (155 atoms): 390 s on 60 vCPUs (AMD EPYC).", "r²SCAN single point in our DFT code (193 atoms): 135 s on 60 vCPUs (AMD EPYC).", "r²SCAN single point in our DFT code, 2 runs (125 to 136 atoms): 102 to 442 s each on 16 vCPUs (AMD EPYC, Intel Xeon)."]}